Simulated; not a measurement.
{"formula": "CuAgGa4", "space_group": "P4/mmm", "property": "optical response and colour of a metal", "method": {"name": "r²SCAN", "program": "dft", "known_error": "In our tests on 21 metals, its reflectance near 633 nm missed the measured one by 4 percentage points in the median, but by 19 to 28 in copper, TiN and AuAl₂, and in an earlier test by 38 in VN."}, "notes": ["The spectrum is that of independent particles, without local fields or spin–orbit coupling. The free electrons' damping isn't calculated, but taken as 0.1 eV. The transitions between bands are smeared by 0.1 eV, and their lifetimes, which would smooth peaks and dips, are left out.", "A reflectance is a flat surface's at normal incidence, and the colour is that of its mirror reflection in daylight. They and ε are means over polarisations. The film is free-standing and has that mean ε, and the sunlight is AM1.5G. The sphere is far smaller than the wavelength, and a value for a range is a mean over photon energy. The dip is the lowest clear local minimum from 390 to 750 nm, and its place is only rough.", "The lowest plasmon is taken as the first energy at which ε₁ rises through zero with an ε₂ under 2, or under 5 if that zero is sharp. The strongest peak of energy loss can lie far higher. Over 8 eV ε₁ often grazes zero, so the plasmon can be many eV wide, and another zero could have counted. Its energy hasn't been tested against measurement."], "structure": {"cell": {"a": 4.081, "c": 6.299}, "sites": [["Cu", "1a", 0, 0, 0], ["Ag", "1d", 0.5, 0.5, 0.5], ["Ga", "4i", 0, 0.5, 0.2246]], "relaxed_in": "r²SCAN", "starting_structure": "a calculated one from the Alexandria database"}, "values": {"unscreened_plasma_energy_of_free_electrons_eV": 7.5, "least_unscreened_plasma_energy_over_polarisations_eV": 6.53, "polarisation_of_plasmon_and_onset": "across c", "lowest_plasmon_eV": 13.66, "interband_onset_eV": null, "reflectance_percent": {"450 nm": 79, "550 nm": 76, "633 nm": 72, "650 nm": 71}, "permittivity_at_633_nm": {"ε1": -18, "ε2": 35}, "dip_in_reflectance": {"wavelength_nm": 700, "reflectance_percent": 69}, "interband_ε2": {"0.5 eV": 57, "0.75 eV": 40, "1 eV": 53, "1.25 eV": 38, "1.5 eV": 30, "2 eV": 33, "3 eV": 9.0, "5 eV": 3.6}, "plasmonic_quality_−ε1/ε2_at_633_nm": 0.51, "colour_CIELAB": {"L*": 90, "a*": -2, "b*": -3, "C*": 3}, "sunlight_absorbed_by_an_opaque_piece_percent": 22, "daylight_through_a_10_nm_film_percent": 11, "width_of_hyperbolic_range_eV": 0.0, "absorption_of_a_small_sphere_in_water_um2_per_um3": {"400 to 700 nm": 7.5, "700 to 1350 nm": 2.9}, "mean_interband_ε2_from_800_to_2500_nm": 43}, "ground_state": {"method": "r²SCAN", "program": "dft", "energy_above_hull_meV_per_atom": 35, "magnetic_order": "none"}, "notes_on_the_results": {"notes": ["The free electrons' plasma energy is 7.50 eV (7.9 across c and 6.5 along c). The plasmon is given for light polarised across c, where the crystal conducts best. With the transitions between bands, the lowest plasmon lies at 13.66 eV, where that polarisation's ε₁ rises through zero and ε₂, with the free electrons' part, is 0.66.", "Up to 8 eV, the mean ε₂ of the transitions between bands has a local peak of 56 at 1.0 eV. For light polarised across c, the ε₂ of the transitions between bands is already over 1 at 0.3 eV, the lowest energy that is looked at, so no onset is given. A clear window, in which it stays under 1 just above the plasmon, is looked for only where the plasmon lies under 5 eV.", "At 633 nm, depending on the polarisation, it reflects 70% across c and 76% along c, a contrast of 5 points by the unrounded values.", "The absorption of a small sphere of it in water has no strong, clear peak between 0.5 and 5 eV, but rises to 147 μm² per μm³ by 5 eV. The sphere's plasmon needs ε₁ near −3.5 and a small ε₂.", "From 0.81 eV to 1.08 eV, ε₁ is negative for one polarisation and positive for another. But to count as hyperbolic it has to be larger in size than ε₂ in both, and no such range is 0.05 eV wide. Within that stretch it comes nearest at 0.96 eV, where ε is −64 + 51i across c and 24 + 69i along c."]}, "run_times": {"this_property": ["r²SCAN single point with independent-particle optics (6 atoms, 576 k-points, 80 bands, k·p interpolation between the k-points): 55 s on 4 vCPUs (AMD EPYC)."]}}